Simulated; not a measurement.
{"formula": "V2O5", "space_group": "Pmmn", "property": "point defect", "of": {"defect": "N on O's site", "site": ["O", "4e", 0.25, 0.5687, 0.9962]}, "method": {"name": "HSE06 supercell at one k-point, with the atoms held where r²SCAN+rVV10 left them after a search in PBEsol, and corrected for its size", "program": "VASP 6.6.1, with our DFT code for the band gap and the permittivities, and pydefect 0.10.1 for the correction", "known_error": "Only two deep acceptors' levels were checked, which were 0.06 and 0.13 eV deeper than measured."}, "notes": ["Charges from +3 to −1 were calculated, in a supercell of 112 atoms whose images lie 11.0 Å apart. There, at one mean-value k-point, away from Γ, VASP relaxed 15 defect structures with PBEsol, and then, with r²SCAN+rVV10, the best at each charge that the defect held. A relaxation stops, often at its first step in the second functional, once it is predicted to gain under 4 meV more in the first or 8 meV in the second, and that gain is counted. One that runs out of steps may have up to 50 meV left. The size correction (after Kumagai and Oba) uses a static permittivity of 5 to 27 by axis. Of three sites it is on the one that is lowest at a charge of −1, by 0.22 and 0.40 eV in PBEsol. Its other charges were started only there, and on another site its levels may differ.", "In such a compound of V, HSE06's gap may be too wide as well as too narrow, and the levels' depths err with it.", "The remaining notes are on the crystal's structure and ground state.", "A real form can lie above another if it is made at high pressure or temperature. DFT can also misrank two forms, as r²SCAN puts rutile above anatase, and hcp Co above bcc.", "In our tests on thirteen oxides of pentavalent V, the gap in r²SCAN was from 13% narrower than the measured one to 30% wider, and more often wider."], "caution": "Some of these results are doubtful; see the notes after them.", "structure": {"origin_choice": 2, "cell": {"a": 3.535, "b": 11.563, "c": 4.222}, "sites": [["V", "4e", 0.25, 0.1018, 0.1119], ["O", "2a", 0.25, 0.25, 0.0065], ["O", "4e", 0.25, 0.1032, 0.4852], ["O", "4e", 0.25, 0.5687, 0.9962]], "relaxed_in": "r²SCAN+rVV10", "starting_structure": "a measured one from the Crystallography Open Database"}, "values": {"host_band_gap_eV": 3.26, "stable_charges": null, "transition_levels": [{"charges": "+3/+2", "above_valence_band_eV": 1.8, "below_conduction_band_eV": 1.46}, {"charges": "+2/-1", "above_valence_band_eV": null, "below_conduction_band_eV": null}]}, "ground_state": {"method": "r²SCAN+rVV10", "program": "our DFT code", "energy_above_hull_meV_per_atom": 13, "magnetic_order": "none"}, "notes_on_the_results": {"notes": ["VASP then ran HSE06 on five of the defect's structures and on the perfect cell, with the atoms held. Those are the states that were stable in r²SCAN or might become so, and the hybrid hasn't tested any other charge. The valence-band top is the perfect cell's highest level, moved by r²SCAN's step from its k-point to the true top, and the gap of 3.3 eV is HSE06's by our DFT code.", "As the Fermi level rises through the gap, the defect's charge seems to go from +3 to +2, then −1. (+3/+2) lies 1.80 eV above the valence-band top and 1.46 eV below the conduction-band bottom. (+2/−1) isn't settled: at a charge of +1, a further electron may well be held like the one before it, but this method can't show by how much. Whatever that state's energy, the charges +2 and 0 cross 2.29 eV above the valence-band top and 0.98 eV below the conduction-band bottom. The charge of −1 may not be stable at all, since the state at a charge of +1 may lie lower.", "Counting from the valence-band top, the study from r²SCAN+rVV10's energies, in the same gap, has (+3/+2) at 1.75 eV; (+2/−1) unsettled at 2.09 eV. Not all of that study's levels are settled.", "At a charge of −1, it has 3 V at 1.83 to 1.97 Å, where O had 3 V at 1.87 to 2.03 Å. At a charge of +2, with one unpaired electron and 72% of the atoms' spin on one O and one N, it has 1 O at 1.27 Å and 2 V at 1.95 to 2.00 Å, where O had 3 V at 1.87 to 2.03 Å (of which 1 V is now 2.61 Å away), and lies 0.6 Å off the site, and one O atom has moved 1.0 Å towards the defect's site. At a charge of +3, it has 1 O at 1.19 Å and 1 V at 2.05 Å, where O had 3 V at 1.87 to 2.03 Å (of which 2 V are now 2.19 to 2.98 Å away), and lies 0.9 Å off the site, and one V atom has moved 1.1 Å off its site.", "At a charge of +3, HSE06 leaves a force of 1.7 eV/Å, net of any in the perfect cell, on an atom, so that state might gain up to some tenths of an eV by relaxing.", "These further numbers aren't settled. By HSE06's own states, at +3, +2, +1, 0 and −1, (+2/−1) lies 1.09 eV below the conduction-band bottom, and (+2/+1) lies 0.31 eV inside the conduction band.", "No charge more positive than +3 was calculated, though it may reach one, so a level may be missing. Only the nearest neighbours are listed, so longer bonds may be left out.", "The remaining notes are on the crystal's structure and ground state.", "The crystal's relaxation began in space group Pmn2_1 with 14 atoms in the primitive cell, and ended within 0.03 Å of the higher symmetry of space group Pmmn.", "The crystal lies 13 meV per atom above another structure of this formula, one from our own calculations in space group P4/n."]}, "run_times": {"this_property": ["Our DFT code, r²SCAN single point, 2 runs (14 atoms): 6 s (48 k-points) and 9 s (224 k-points) on 4 vCPUs (AMD EPYC).", "Our DFT code, r²SCAN single point with band energies (14 atoms, 48 k-points, bands at 97 k-points): 7 s on 16 vCPUs (AMD EPYC).", "Our DFT code, r²SCAN single point with band energies, 3 runs (14 atoms): from 8 s (48 k-points, bands at 31 k-points) to 9 s (120 k-points, bands at 4 k-points) on 4 vCPUs (AMD EPYC), summing to 25 s.", "Our DFT code, HSE06 single point with band energies (14 atoms, 64 k-points, bands at 3 k-points): 49 s on 16 vCPUs (AMD EPYC).", "Our DFT code, r²SCAN DFPT Γ-point phonons, permittivity and Born charges with their ground state (14 atoms, 100 k-points, further k-points of its own for the field's response): 31 s on 16 vCPUs (AMD EPYC).", "pydefect, finite-size charge corrections, 20 runs: 2 to 4 s each on 4 vCPUs, summing to 63 s.", "Its runs, timed or not, include those on the perfect crystal, and the semilocal search for the defect's structures."]}}